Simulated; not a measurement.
{"material": "amorphous Ni₈₃B₁₇", "nominal_atomic_percent": {"B": 17.0, "Ni": 83.0}, "how_its_cells_were_made": "The learned potential PET-MAD-S 1.6 cooled 6 melts of about 100 atoms (starting temperature 2400 to 2600 K) at 65 to 71 K/ps, with its pressure corrected to DFT's, to 45% of their starting temperature, and then to 300 K in a few ps. VASP, in r²SCAN at one k-point, with collinear spin from a ferromagnetic start, then relaxed each glass's atoms and volume at 0 K. So fast a quench leaves more disorder than a real glass has, and the composition may really crystallise or unmix.", "cell": "Number 4 of 6. One cell's values scatter about the glass's.", "atoms_in_the_cell": {"B": 16, "Ni": 81}, "structure": {"method": "A learned potential's quench, relaxed in r²SCAN by VASP.", "cubic_cell_side_angstrom": 9.853, "positions_angstrom": {"B": [[9.01, 2.32, 1.67], [9.09, 1.55, 8.51], [0.07, 0.03, 5.91], [2.91, 8.31, 0.48], [5.81, 6.67, 0.46], [2.42, 8.9, 7.54], [8.98, 7.24, 9.76], [2.47, 8.62, 3.91], [4.97, 7.63, 6.68], [2.59, 3.09, 5.42], [4.56, 0.75, 3.09], [8.94, 7.8, 3.56], [6.31, 5.71, 3.2], [6.37, 4.94, 7.99], [0.2, 4.41, 9.48], [7.39, 2.38, 5.31]], "Ni": [[4.75, 5.64, 6.83], [1.97, 5.96, 7.11], [8.54, 3.22, 9.82], [3.66, 6.52, 1.02], [0.73, 3.01, 8.28], [8.6, 2.37, 3.68], [2.7, 3.11, 3.42], [7.56, 5.65, 9.51], [3.7, 9.0, 2.17], [7.24, 2.06, 7.99], [7.65, 0.88, 0.11], [7.81, 6.21, 4.3], [1.18, 7.33, 4.74], [5.49, 6.68, 4.8], [4.83, 2.62, 2.58], [8.45, 4.3, 2.28], [1.48, 9.58, 1.25], [9.39, 8.21, 1.67], [8.36, 0.0, 7.3], [4.66, 9.11, 4.48], [5.97, 7.19, 8.31], [2.13, 5.25, 2.41], [1.71, 7.53, 2.22], [2.15, 5.07, 9.35], [0.41, 9.38, 3.78], [1.11, 3.54, 1.18], [0.87, 0.53, 7.77], [4.7, 5.27, 9.16], [7.74, 6.57, 1.94], [9.82, 5.96, 8.37], [6.02, 4.86, 1.42], [0.7, 8.04, 7.13], [9.37, 9.22, 9.36], [4.21, 1.66, 5.09], [6.05, 3.39, 9.41], [4.37, 3.98, 5.15], [3.47, 7.0, 3.61], [4.24, 9.54, 6.93], [2.4, 5.23, 4.85], [6.35, 1.26, 3.83], [6.13, 9.74, 8.4], [5.04, 1.37, 0.27], [3.18, 3.95, 7.29], [6.96, 2.45, 1.71], [5.53, 7.36, 2.33], [0.02, 6.06, 3.23], [7.12, 8.56, 3.7], [1.03, 1.78, 4.99], [0.42, 1.47, 0.25], [2.93, 1.62, 1.45], [3.67, 3.94, 1.05], [4.44, 4.99, 3.1], [8.45, 4.12, 5.23], [2.03, 9.55, 5.68], [9.11, 2.11, 6.48], [8.4, 0.4, 2.32], [8.37, 4.21, 7.63], [6.56, 8.53, 6.15], [2.62, 1.73, 6.89], [8.81, 8.11, 5.51], [6.03, 9.8, 1.89], [9.63, 5.95, 6.05], [4.75, 1.99, 7.81], [8.25, 0.45, 4.92], [1.29, 7.63, 9.52], [0.91, 3.91, 6.19], [7.25, 8.26, 0.32], [2.65, 0.67, 3.6], [6.22, 3.6, 6.47], [0.1, 5.84, 0.94], [3.48, 7.44, 8.41], [4.89, 8.54, 0.18], [6.22, 1.02, 6.18], [6.5, 3.82, 3.87], [0.75, 1.65, 2.61], [3.0, 0.1, 9.12], [0.54, 3.9, 3.78], [7.19, 6.04, 6.54], [8.23, 7.64, 7.92], [2.87, 2.56, 9.2], [3.23, 7.52, 5.93]]}}, "density": {"method": "The volume that VASP's r²SCAN gave after the learned potential's quench.", "known_error": "Against 31 measured amorphous metals it was 3% high on average, and its root-mean-square error in a change was 9%.", "g_per_cm3": 8.55}}